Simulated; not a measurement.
{"step": "SiHCH3* → SiCH3* + H*", "face": "Co(0001)", "about": "Part of a network of reactions for the thermal atomic layer deposition of Co on itself. The slab was cut from the crystal at rev-vdW-DF2's lattice (a = 2.478, c = 4.003 Å), and is 6.0 Å thick, with its lowest 50% of atoms held. It's a magnet in rev-vdW-DF2, with up to 1.7 μB on an atom, and the learned potentials that proposed its structures take no spin. In rev-vdW-DF2's tests of this slab with Cl, CO and an adatom, a finer k-mesh than the energies' moved an energy of adsorption by up to 0.02 eV (1.2%), a wider cell (where the site was the same) by 0.01 eV (0.7%), and more held layers by 0.02 eV (0.9%), where the percentages are of those energies' mean size. r²SCAN+rVV10 makes the clean slab a stronger magnet than rev-vdW-DF2 does (1.80 μB an atom against 1.67), and can stand apart on it: counted from CH₄ and H₂, it puts a C atom 0.67 eV higher, against at most 0.13 on the pure metals without spin.", "method": "Plane-wave PAW DFT in our DFT code. rev-vdW-DF2 made the structures and vibrations, from starts that learned potentials proposed, and r²SCAN+rVV10, optB88-vdW and RPBE are single points on those structures. optB88-vdW is close kin to rev-vdW-DF2, so their agreement shows little, and RPBE has no dispersion, so it binds large fragments too weakly. A star marks what is adsorbed. Each fragment is alone in its cell on a clean face, where a film that grows is crowded and rough. Energies are electronic, with no zero-point energy unless they say so. The slab is Co64, with its lowest 32 atoms held, in a cell of 0.85 nm² by 22.5 Å, with a dipole correction. Its k-mesh is 2×2 shifted for structures and 3×3 shifted for energies, which are extrapolated from a Gaussian smearing of 0.2 eV. Each energy had a search for lower electronic states. rev-vdW-DF2's also tested for a magnet, and the other methods have spin only where it found one. Wavenumbers are with the slab held still, so by the reduced mass the stretch of a bond to one of its atoms is too low, by up to about half where that atom is much the lighter. Reactants and products are each at their lowest found, and apart, from runs that aren't among those timed here. Atoms count as bonded within 1.22 times the sum of their covalent radii plus 0.1 Å, and hollows of different stacking aren't told apart.", "search": "The learned potential PET-MAD began 18 scans and 40 guesses with the bonds half made, and refined the lowest, which it also tried at 24 other places. Another learned potential climbed from 32 copies of the lowest tops. DFT tried 3 of the lowest paths, and a lower one may exist. Moves between sites and conformers are taken to be faster than the step. One calculator jumped between all these structures, which is the likely cause of any warning on its trajectory's energy.", "known_errors": ["Against 15 barriers of small molecules on Ru, Rh, Ir and NiAl, derived from measurements (three are those of functionals that match molecular beams, one of them RPBE), the mean absolute error was 0.41 eV (46% of the mean size) in rev-vdW-DF2, 0.50 (55%) in r²SCAN+rVV10, 0.35 (39%) in optB88-vdW and 0.16 (18%) in RPBE. On average rev-vdW-DF2 put the 7 from the gas 0.56 eV (77%) too low, the 5 splittings on the surface 0.29 eV (31%) too low and the 3 recombinations 0.28 eV (22%) too high. In rev-vdW-DF2, 29 differences between them of over 0.2 eV (0.87 on average) were 58% off, and 86% had the right sign. So rev-vdW-DF2 missed our pass mark (0.2 eV and 25%, with differences under 50% off and 85% right in sign). RPBE met it. Trends between faces are barely tested. No measured case had a halogen, a precursor or a large ligand, or was on Mo or a silicide.", "A random 162 steps were searched again on PET-MAD alone, about three times as hard and from another seed. In rev-vdW-DF2 its top was over 0.1 eV lower (about 14% of a typical barrier) in 24, and that much higher in 11. Only 10 of the lower ones were converged saddles that lead to the products, and those were at most 0.5 eV lower.", "As a test of the program alone, VASP made r²SCAN+rVV10 single points on the same structures for 1099 steps of smaller fragments without spin. Its barriers differed from our DFT code's by a mean 0.004 eV (0.6% of their mean size), and by at most 0.03."], "outcome": "The top is a saddle that was converged on DFT's forces, with a negative curvature along its mode. DFT relaxations from its two sides gave the structures before and after it. Those could stop at 0.05 eV/Å, so either may be a shelf and no true minimum.", "top_above_the_reactants_eV": {"rev-vdW-DF2": 0.0, "r²SCAN+rVV10": 0.0, "optB88-vdW": 0.01, "RPBE": 0.02, "range": "0.02 eV, of values near zero (0.01 eV without RPBE)"}, "reaction_energy_eV": {"rev-vdW-DF2": -0.22, "r²SCAN+rVV10": -0.24, "optB88-vdW": -0.22, "RPBE": -0.22, "range": "0.02 eV, 9% of their mean size (0.02 eV without RPBE)", "signs": "agree"}, "rates": {"about": "By transition-state theory, at kT/h over the highest in free energy of the top and the two sides, with no tunnelling, diffusion or count of equivalent paths. Where two fragments meet, a constant is per site, and is to be multiplied by both coverages. The adsorbate's atoms vibrate harmonically on a rigid slab, with imaginary modes and those under 50 cm⁻¹ raised to that, which understates the entropy of what is loosely bound.", "°C": [200, 300, 400], "forward": {"rev-vdW-DF2_zero_point_change_to_the_top_eV": -0.02, "rev-vdW-DF2_prefactor_over_the_top_at_300_°C_per_s": "4.9e+12", "log10_rate_constant_per_s": {"rev-vdW-DF2": [12.8, 12.8, 12.8], "r²SCAN+rVV10": [12.8, 12.8, 12.8], "optB88-vdW": [12.8, 12.8, 12.8], "RPBE": [12.7, 12.7, 12.7], "range": [0.1, 0.1, 0.1], "range_without_RPBE": [0.0, 0.0, 0.0]}}, "backward": {"rev-vdW-DF2_zero_point_change_to_the_top_eV": -0.04, "rev-vdW-DF2_prefactor_over_the_top_at_300_°C_per_s": "6.7e+12", "log10_rate_constant_per_s": {"rev-vdW-DF2": [10.7, 11.2, 11.5], "r²SCAN+rVV10": [10.6, 11.1, 11.4], "optB88-vdW": [10.7, 11.1, 11.4], "RPBE": [10.6, 11.0, 11.4], "range": [0.1, 0.2, 0.1], "range_without_RPBE": [0.1, 0.1, 0.1]}}}, "in_rev-vdW-DF2": {"apart": {"SiHCH3*": "Si to 3 Co; H to 1 Co", "SiCH3*": "Si to 3 Co", "H*": "H to 3 Co"}, "along_the_path": {"before": {"eV_against_the_top_on_the_structures_mesh": 0.0, "parting_Si5–H6_Å": 1.87, "bonded": "Si to 3 Co; H to 1 Co"}, "top": {"eV_against_the_top_on_the_structures_mesh": 0.0, "parting_Si5–H6_Å": 1.97, "bonded": "Si to 3 Co; H to 1 Co"}, "after": {"eV_against_the_top_on_the_structures_mesh": -0.23, "parting_Si5–H6_Å": 2.98, "bonded": "Si to 3 Co; H to 3 Co"}}, "at_the_top": {"bonds_to_the_slab_Å": {"Si5–Co(s)": [2.19, 2.25, 2.25], "H6–Co(s)": [1.54]}, "own_bonds_Å": {"C1–H2": 1.1, "C1–H3": 1.1, "C1–H4": 1.1, "C1–Si5": 1.87}, "bader_charge_e": 0.35, "bader_charges_e": {"C1": -0.73, "H2": 0.04, "H3": 0.04, "H4": 0.04, "Si5": 1.22, "H6": -0.25}, "work_function_eV": {"clean": 5.21, "with_it": 4.49}, "d_band_centre_of_the_bonded_atoms_when_clean_eV": -1.39, "moment_of_the_cell_μB": {"clean": 106.89, "with_it": 104.83}, "largest_move_of_a_slab_atom_Å": 0.1, "wavenumbers_cm-1": "207i 93 104 132 174 226 252 308 717 718 748 1216 1390 1394 1745 2944 3025 3033", "structure_Å": "C1 0.00 0.00 3.54; H2 -0.89 0.54 3.90; H3 -0.03 -1.03 3.92; H4 0.90 0.50 3.92; Si5 0.02 -0.01 1.67; H6 1.71 -1.00 1.50; Co(s) -1.31 -0.73 0.01; Co(s) 1.29 -0.75 0.05; Co(s) -0.02 1.51 0.01"}}, "run_times": ["a search for a fragment's poses with the learned potential PET-MAD (70 atoms): 146 s on 16 vCPUs (AMD EPYC).", "a search for a step's saddles with the learned potential PET-MAD (70 atoms): 1,137 s on 16 vCPUs (AMD EPYC).", "rev-vdW-DF2 search for a saddle and its ends in our DFT code, with the learned potential PET-MAD choosing the steps, 4 runs (70 atoms): 323 to 3,578 s each on 16 vCPUs (AMD EPYC, Intel Xeon).", "rev-vdW-DF2 relaxation of a slab in our DFT code (64 atoms): 82 s on 16 vCPUs (Intel Xeon).", "rev-vdW-DF2 single point on a slab in our DFT code, with a search for lower electronic states, 3 runs (64 to 70 atoms): 138 to 381 s each on 16 vCPUs (Intel Xeon).", "r²SCAN+rVV10 single point on a slab in our DFT code, with a search for lower electronic states, 2 runs (64 to 70 atoms): 241 to 384 s each on 16 vCPUs (AMD EPYC, Intel Xeon).", "optB88-vdW single point on a slab in our DFT code, with a search for lower electronic states, 2 runs (64 to 70 atoms): 219 to 277 s each on 16 vCPUs (AMD EPYC, Intel Xeon).", "RPBE single point on a slab in our DFT code, with a search for lower electronic states, 2 runs (64 to 70 atoms): 124 to 155 s each on 16 vCPUs (AMD EPYC).", "searches for saddles and their ends with a learned potential, and not DFT (70 atoms): 19 s on one shared H100.", "rev-vdW-DF2 force constants of an adsorbate by finite differences in our DFT code (70 atoms): 770 s on 16 vCPUs (AMD EPYC)."]}